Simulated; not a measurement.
{"material": "amorphous SiO₂/largely crystalline HfO₂ with an oxide layer of 75% Gd and 25% Li", "family": "dipole layers between amorphous silica and largely crystalline hafnia", "design": {"dopant": "Gd", "codopant": "Li", "share": 25}, "added_cations_1e14_per_cm2": {"Gd": 5.44, "Li": 1.81}, "method": "Learned potentials made this structure. NEP89 quenched the two films, and PET-MAD relaxed them, and then, with every mass set to 25 u, melted the middle of the stack at 5000 K, held it at 3200 K for 4.5 ps, cooled it to 1400 K in 9 ps and then to 100 K, and relaxed it. r²SCAN in VASP at 420 eV (PAW, Γ point, dipole correction) then relaxed it for up to 12 steps, towards 0.12 eV/Å. Atoms tagged 0 stayed where the potentials put them, and those tagged 2 moved as one body. A threshold shift is the vacuum step of a blank, which is the same stack with a layer of HfO₂, less this stack's. The learned potential is poor for open 4f shells, so it melted Y in place of Gd, and only the DFT relaxation tells the two apart. There Gd is trivalent, with its 4f electrons held in the core, so their levels are left out of the gap. Our DFT code has no PAW file of Eu, Gd or Yb with 4f in the core, so VASP calculated these cells. The undoped ones are our DFT code's.", "check_against_measurements": "This method missed its check: for six elements, differences between mean shifts were 0.32 V off, where 0.25 was allowed and predicting no change gives 0.44. That supports a large change's direction, and not its size. The other quantities are unchecked. Measured with Gd alone, in other stacks: about −0.35 V from a cap of unknown dose, though +0.11 V without the gate's silicon overlayer (Caraveo-Frescas et al., Applied Physics Letters, 2012). No measured shift was compared for Li.", "limits": "There is no silicon channel, gate metal or fixed charge, and the layer was put at the interface by hand. The potentials have no explicit long-range electrostatics. PET-MAD's energies favour large dipoles more than r²SCAN's do, so it probably exaggerates differences between layers. The slab's free faces can set its gap. The melt's height is fixed by an assumed volume for each oxide, which the added thickness mostly repeats.", "note": "This is one small glass. Its step scatters from glass to glass by 0.6 to 1.2 V, depending on the layer, so only the mean of many is a prediction. A state's shares are of its weight inside VASP's PAW spheres, and another division would give other shares.", "zero_of_the_shifts": "The blank only adds HfO₂ to HfO₂, which should shift nothing, yet its vacuum step lies 0.26 ± 0.05 V from that of the stack with no layer, for an unknown cause. So the zero of these shifts is unsure by about that much, and those from the blank were mostly more negative than the measured ones.", "threshold_shift_of_all_cells_V": {"mean": -0.629, "standard_error": 0.085, "cells": 126, "mean_from_the_stack_with_no_layer": -0.366}, "r2SCAN": {"vacuum_step_hafnia_less_silica_eV": -1.787, "slab_gap_eV": 3.382, "highest_filled_state_shares": {"Si": 0.01, "O": 0.98, "Hf": 0.0, "Li": 0.01, "Gd": 0.01}, "lowest_empty_state_shares": {"Si": 0.0, "O": 0.16, "Hf": 0.84, "Li": 0.0, "Gd": 0.0}, "threshold_shift_V": 0.247, "largest_force_left_eV_per_angstrom": 0.281, "dopants": {"Gd": {"effective_coordination_number": 5.25, "oxygen_bond_angstrom": 2.279, "share_of_its_oxygens_on_Si": 0.44, "share_of_its_oxygens_on_Hf": 0.64}, "Li": {"effective_coordination_number": 2.8, "oxygen_bond_angstrom": 1.946, "share_of_its_oxygens_on_Si": 0.83, "share_of_its_oxygens_on_Hf": 0.5}}, "Si_O_Si_bridges": 42, "oxygens_on_one_Si": 12, "O_O_bonds": 0}, "structure_from_the_learned_potentials": {"cell_angstrom": [10.5, 10.5, 29.0], "elements": "Si O Si O O O O Si Si Si O Si Si O O O O O Si O O O Si Si O O Si O O Si Si O Si O O O O O Si O O Si O O O O O Si Si O O O O Si Si O O O O O O Si Si O O O O Si O Si O O O Hf Hf O Hf Hf O Hf Hf O O O O O O O O O Hf Hf Hf O O O O O O O Hf Hf Hf Hf O O O O Hf O O O Hf O O Hf O O O O O Hf O O O O O Hf O O O O Hf O Hf Hf Hf Hf O O O O O Hf Li Gd O Gd O O Gd O Gd O O O O Gd Gd O Li O", "tags": "111110010000110110011101010101100001001110000101001011000001110010111011222111211211211111222111121211121212111112122212112122121112111112111221111111111111111111", "positions_angstrom": [[6.358, 7.0, 9.53], [7.01, 9.849, 12.256], [1.052, 3.646, 10.58], [3.292, 0.999, 12.384], [7.14, 0.405, 9.71], [4.228, 0.771, 5.992], [3.615, 0.023, 8.347], [0.021, 6.641, 10.146], [8.544, 1.323, 6.108], [1.654, 8.799, 6.612], [7.317, 7.693, 6.09], [6.32, 3.353, 6.144], [6.483, 3.866, 14.233], [6.988, 3.088, 10.091], [10.498, 6.438, 8.534], [6.57, 6.09, 10.88], [8.999, 6.91, 10.659], [3.289, 8.769, 6.443], [4.272, 9.977, 6.962], [6.732, 8.47, 10.026], [2.046, 9.535, 13.909], [5.931, 2.51, 14.988], [1.027, 1.058, 5.824], [5.641, 3.002, 9.181], [3.034, 5.487, 8.009], [4.529, 2.087, 10.0], [7.544, 6.204, 6.732], [0.05, 0.39, 12.516], [8.376, 9.32, 7.972], [3.731, 0.9, 10.807], [7.575, 3.18, 11.573], [3.107, 3.1, 7.118], [0.102, 6.146, 6.954], [7.594, 2.522, 5.56], [7.888, 10.376, 5.692], [10.43, 2.511, 10.704], [9.104, 5.886, 6.425], [1.35, 9.315, 8.154], [3.123, 0.317, 13.88], [9.657, 0.166, 10.057], [0.385, 5.157, 10.77], [2.081, 4.222, 7.654], [1.308, 1.248, 7.429], [0.946, 4.78, 6.646], [2.177, 1.953, 5.045], [2.06, 3.663, 11.8], [8.712, 1.345, 7.753], [6.401, 9.866, 10.746], [7.343, 9.203, 6.692], [6.665, 4.953, 6.152], [2.14, 1.312, 14.861], [1.139, 9.95, 5.565], [4.798, 10.16, 10.811], [4.017, 5.712, 9.264], [8.544, 0.18, 8.876], [5.803, 9.532, 7.084], [6.145, 2.661, 7.623], [0.892, 7.412, 6.304], [7.179, 6.339, 8.311], [8.475, 4.519, 11.789], [1.507, 3.605, 9.031], [9.792, 1.198, 11.353], [2.012, 0.276, 8.54], [4.918, 3.121, 5.307], [3.446, 5.876, 10.714], [10.025, 1.533, 5.463], [2.19, 0.669, 10.127], [7.999, 6.084, 11.641], [5.048, 4.473, 9.125], [3.613, 2.255, 5.818], [4.855, 7.071, 8.972], [1.02, 7.581, 10.967], [2.013, 9.644, 22.106], [9.019, 7.973, 23.236], [0.28, 5.536, 21.628], [0.406, 6.163, 19.706], [9.066, 2.624, 21.031], [9.037, 2.796, 16.203], [9.028, 4.547, 22.133], [3.648, 5.48, 17.298], [5.3, 7.734, 19.435], [7.27, 6.728, 23.364], [5.364, 6.965, 17.564], [7.238, 1.093, 20.811], [5.517, 1.581, 22.81], [2.055, 1.22, 18.611], [3.527, 8.88, 19.291], [3.619, 6.673, 15.634], [3.731, 3.654, 16.2], [7.101, 9.165, 15.359], [3.76, 0.245, 22.643], [7.261, 0.245, 22.654], [5.516, 7.981, 23.229], [3.957, 1.15, 17.041], [3.767, 3.58, 20.607], [0.39, 9.718, 16.492], [2.072, 4.075, 17.908], [3.772, 9.167, 23.946], [5.88, 9.681, 18.922], [9.02, 1.577, 22.826], [0.202, 0.22, 14.624], [0.115, 0.347, 18.504], [3.978, 0.324, 18.933], [3.78, 5.54, 21.626], [5.541, 4.409, 17.794], [2.019, 1.581, 22.808], [7.692, 6.786, 16.309], [2.008, 7.074, 21.429], [7.149, 5.581, 17.846], [3.715, 1.06, 20.785], [9.112, 1.662, 19.132], [7.037, 6.397, 19.615], [1.986, 2.644, 21.076], [5.53, 4.554, 22.123], [8.656, 4.31, 17.727], [0.259, 0.243, 22.653], [5.51, 7.073, 21.424], [3.769, 6.726, 23.367], [8.035, 3.976, 14.789], [0.265, 9.163, 23.954], [4.582, 10.39, 14.4], [7.353, 0.673, 18.772], [7.259, 9.166, 23.955], [2.023, 6.785, 17.618], [2.029, 4.551, 22.125], [0.27, 6.722, 23.373], [7.29, 3.638, 20.548], [7.285, 5.537, 21.626], [0.284, 3.621, 20.538], [9.672, 8.966, 14.422], [0.214, 1.767, 16.851], [5.518, 9.646, 22.094], [5.361, 2.593, 16.931], [8.681, 9.855, 17.946], [2.215, 2.346, 16.783], [8.891, 8.653, 16.277], [5.547, 2.684, 21.042], [2.016, 7.976, 23.235], [5.78, 5.254, 14.55], [0.678, 9.149, 19.279], [0.386, 1.108, 20.812], [9.022, 7.07, 21.428], [9.013, 9.64, 22.109], [1.83, 7.622, 19.465], [8.457, 8.618, 12.922], [1.628, 7.792, 15.518], [8.054, 6.75, 13.108], [9.474, 5.796, 14.635], [0.952, 6.44, 14.012], [6.412, 3.29, 12.7], [2.06, 5.8, 12.22], [10.158, 7.012, 16.414], [0.248, 5.231, 17.765], [7.287, 1.822, 17.093], [10.473, 4.142, 15.773], [5.491, 1.834, 19.003], [8.378, 1.807, 11.948], [5.751, 7.309, 15.277], [6.717, 0.441, 14.142], [3.782, 6.231, 19.601], [1.129, 9.3, 11.798], [8.956, 1.215, 14.867]]}, "structure_after_r2SCAN": {"cell_angstrom": [10.5, 10.5, 29.0], "elements": "Si O Si O O O O Si Si Si O Si Si O O O O O Si O O O Si Si O O Si O O Si Si O Si O O O O O Si O O Si O O O O O Si Si O O O O Si Si O O O O O O Si Si O O O O Si O Si O O O Hf Hf O Hf Hf O Hf Hf O O O O O O O O O Hf Hf Hf O O O O O O O Hf Hf Hf Hf O O O O Hf O O O Hf O O Hf O O O O O Hf O O O O O Hf O O O O Hf O Hf Hf Hf Hf O O O O O Hf Li Gd O Gd O O Gd O Gd O O O O Gd Gd O Li O", "tags": "111110010000110110011101010101100001001110000101001011000001110010111011222111211211211111222111121211121212111112122212112122121112111112111221111111111111111111", "positions_angstrom": [[6.313, 7.015, 9.468], [6.965, 9.824, 12.166], [1.068, 3.659, 10.561], [3.352, 0.974, 12.332], [7.128, 0.423, 9.678], [4.228, 0.771, 5.992], [3.615, 0.023, 8.347], [0.079, 6.646, 10.165], [8.544, 1.323, 6.108], [1.654, 8.799, 6.612], [7.317, 7.693, 6.09], [6.32, 3.353, 6.144], [6.158, 3.763, 13.935], [7.1, 3.177, 9.93], [10.498, 6.438, 8.534], [6.508, 6.086, 10.801], [9.024, 6.885, 10.681], [3.289, 8.769, 6.443], [4.272, 9.977, 6.962], [6.728, 8.469, 9.96], [1.859, 9.449, 13.62], [5.387, 2.448, 14.522], [1.027, 1.058, 5.824], [5.665, 3.035, 9.156], [3.034, 5.487, 8.009], [4.604, 2.084, 9.997], [7.544, 6.204, 6.732], [-0.016, 0.447, 12.454], [8.376, 9.32, 7.972], [3.746, 0.905, 10.746], [7.559, 3.22, 11.452], [3.107, 3.1, 7.118], [0.102, 6.146, 6.954], [7.594, 2.522, 5.56], [7.888, 10.376, 5.692], [10.388, 2.58, 10.684], [9.104, 5.886, 6.425], [1.35, 9.315, 8.154], [2.963, 0.185, 13.721], [9.662, 0.192, 10.036], [0.469, 5.169, 10.793], [2.081, 4.222, 7.654], [1.308, 1.248, 7.429], [0.946, 4.78, 6.646], [2.177, 1.953, 5.045], [2.107, 3.537, 11.762], [8.712, 1.345, 7.753], [6.367, 9.863, 10.663], [7.343, 9.203, 6.692], [6.665, 4.953, 6.152], [1.916, 1.207, 14.585], [1.139, 9.95, 5.565], [4.77, 10.128, 10.726], [3.985, 5.725, 9.274], [8.544, 0.18, 8.876], [5.803, 9.532, 7.084], [6.145, 2.661, 7.623], [0.892, 7.412, 6.304], [7.179, 6.339, 8.311], [8.408, 4.57, 11.87], [1.526, 3.588, 9.023], [9.753, 1.257, 11.296], [2.012, 0.276, 8.54], [4.918, 3.121, 5.307], [3.401, 5.901, 10.723], [10.025, 1.533, 5.463], [2.19, 0.714, 10.108], [7.916, 6.131, 11.573], [5.021, 4.485, 9.158], [3.613, 2.255, 5.818], [4.807, 7.088, 8.94], [1.035, 7.659, 10.911], [1.634, 9.605, 21.511], [8.64, 7.933, 22.642], [-0.099, 5.497, 21.033], [0.023, 6.238, 19.191], [8.675, 2.597, 20.435], [8.704, 2.535, 16.093], [8.65, 4.507, 21.539], [3.321, 5.435, 16.637], [4.925, 7.658, 18.842], [6.891, 6.688, 22.769], [4.953, 6.904, 16.95], [6.967, 1.048, 20.215], [5.138, 1.541, 22.216], [1.668, 1.374, 18.341], [3.185, 8.842, 18.734], [3.23, 6.49, 14.873], [3.297, 3.614, 15.634], [6.918, 9.125, 15.151], [3.381, 0.206, 22.048], [6.882, 0.205, 22.06], [5.138, 7.942, 22.635], [3.466, 1.158, 16.638], [3.388, 3.539, 20.05], [0.164, 9.522, 16.297], [1.849, 4.078, 17.522], [3.393, 9.128, 23.352], [5.503, 9.614, 18.393], [8.641, 1.537, 22.232], [0.004, 0.193, 14.488], [-0.219, 0.233, 18.124], [3.597, 0.287, 18.436], [3.401, 5.5, 21.032], [5.131, 4.333, 17.253], [1.64, 1.541, 22.214], [7.379, 6.719, 15.864], [1.629, 7.034, 20.835], [6.748, 5.489, 17.276], [3.392, 1.04, 20.251], [8.701, 1.749, 18.319], [6.634, 6.33, 19.025], [1.608, 2.588, 20.406], [5.151, 4.514, 21.529], [8.273, 4.272, 17.301], [-0.12, 0.203, 22.059], [5.131, 7.034, 20.829], [3.39, 6.686, 22.772], [7.632, 3.692, 14.676], [-0.114, 9.123, 23.36], [4.354, 10.12, 14.336], [6.962, 0.538, 18.226], [6.88, 9.126, 23.36], [1.754, 6.722, 17.068], [1.65, 4.511, 21.53], [-0.109, 6.682, 22.778], [6.902, 3.594, 19.982], [6.906, 5.498, 21.031], [-0.101, 3.6, 19.885], [9.567, 8.887, 14.194], [-0.042, 1.448, 16.398], [5.14, 9.606, 21.5], [4.903, 2.526, 16.45], [8.398, 9.731, 17.64], [1.774, 2.412, 16.375], [8.656, 8.508, 15.96], [5.156, 2.655, 20.479], [1.637, 7.937, 22.64], [5.537, 5.195, 14.225], [0.416, 9.138, 18.99], [-0.154, 1.084, 20.221], [8.644, 7.03, 20.834], [8.634, 9.601, 21.514], [1.528, 7.584, 18.903], [8.426, 8.621, 12.682], [1.239, 7.7, 15.034], [7.765, 6.828, 13.022], [9.134, 5.486, 14.32], [0.546, 6.182, 13.665], [6.246, 3.294, 12.387], [2.264, 5.578, 12.446], [9.825, 6.819, 16.048], [-0.087, 5.112, 17.407], [6.759, 1.559, 16.493], [10.272, 3.754, 15.533], [5.13, 1.766, 18.494], [8.33, 1.854, 11.871], [5.518, 7.379, 14.697], [6.515, 0.434, 14.007], [3.429, 6.217, 19.066], [1.095, 9.312, 11.707], [8.691, 1.055, 14.663]]}, "run_times": ["melt and quench of 2 cells with the learned potential PET-MAD, 64 runs (162 atoms): 2,185 to 7,418 s each on 4 vCPUs (AMD EPYC, Intel Xeon).", "r²SCAN relaxation in VASP, 126 runs (162 atoms): 1,263 to 5,955 s each on 16 vCPUs (AMD EPYC, Intel Xeon).", "HSE06 single point in VASP, 4 runs (162 atoms): 1,555 to 2,656 s each on 16 vCPUs (AMD EPYC)."]}